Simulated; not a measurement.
{"step": "SiCl2N(CH3)2* → N(CH3)2* + SiCl2*", "face": "TaSi₂(10-12)", "about": "Part of a network of reactions for the thermal atomic layer deposition of TaSi2 on itself. The slab was cut from the crystal at rev-vdW-DF2's lattice (a = 4.800, c = 6.586 Å), and is 7.6 Å thick, with its lowest 52% of atoms held and Si outermost. In rev-vdW-DF2 it had the lowest surface energy of 24 endings of 6 low-index faces that aren't polar, each in its smallest cell, at chemical potentials midway between those of the film's equilibria with its two neighbouring solids. In rev-vdW-DF2's tests of this slab with Cl, CO and an adatom, a finer k-mesh than the energies' moved an energy of adsorption by up to 0.009 eV (0.6%), a wider cell (where the site was the same) by 0.01 eV (0.7%), and more held layers by 0.06 eV (3.8%), where the percentages are of those energies' mean size.", "method": "Plane-wave PAW DFT in our DFT code. rev-vdW-DF2 made the structures and vibrations, from starts that learned potentials proposed, and r²SCAN+rVV10, optB88-vdW and RPBE are single points on those structures. optB88-vdW is close kin to rev-vdW-DF2, so their agreement shows little, and RPBE has no dispersion, so it binds large fragments too weakly. A star marks what is adsorbed. Each fragment is alone in its cell on a clean face, where a film that grows is crowded and rough. Energies are electronic, with no zero-point energy unless they say so. The slab is Ta27Si60, with its lowest 45 atoms held, in a cell of 1.53 nm² by 25 Å, with a dipole correction. Its k-mesh is 2×2 shifted for structures and 3×3 shifted for energies, which are extrapolated from a Gaussian smearing of 0.2 eV. Each energy had a search for lower electronic states. rev-vdW-DF2's also tested for a magnet, and the other methods have spin only where it found one. Wavenumbers are with the slab held still, so by the reduced mass the stretch of a bond to one of its atoms is too low, by up to about half where that atom is much the lighter. Reactants and products are each at their lowest found, and apart, from runs that aren't among those timed here. Atoms count as bonded within 1.22 times the sum of their covalent radii plus 0.1 Å, and hollows of different stacking aren't told apart.", "search": "The learned potential PET-MAD began 18 scans and 40 guesses with the bonds half made, and refined the lowest, which it also tried at 24 other places. Another learned potential climbed from 32 copies of the lowest tops. A second search began from a low pose of SiCl2N(CH3)2* that DFT had relaxed, and DFT also tried pulling that apart. DFT tried 3 of the lowest paths, and a lower one may exist. Moves between sites and conformers are taken to be faster than the step. One calculator jumped between all these structures, which is the likely cause of any warning on its trajectory's energy.", "known_errors": ["Against 15 barriers of small molecules on Ru, Rh, Ir and NiAl, derived from measurements (three are those of functionals that match molecular beams, one of them RPBE), the mean absolute error was 0.41 eV (46% of the mean size) in rev-vdW-DF2, 0.50 (55%) in r²SCAN+rVV10, 0.35 (39%) in optB88-vdW and 0.16 (18%) in RPBE. On average rev-vdW-DF2 put the 7 from the gas 0.56 eV (77%) too low, the 5 splittings on the surface 0.29 eV (31%) too low and the 3 recombinations 0.28 eV (22%) too high. In rev-vdW-DF2, 29 differences between them of over 0.2 eV (0.87 on average) were 58% off, and 86% had the right sign. So rev-vdW-DF2 missed our pass mark (0.2 eV and 25%, with differences under 50% off and 85% right in sign). RPBE met it. Trends between faces are barely tested. No measured case had a halogen, a precursor or a large ligand, or was on Mo or a silicide.", "A random 162 steps were searched again on PET-MAD alone, about three times as hard and from another seed. In rev-vdW-DF2 its top was over 0.1 eV lower (about 14% of a typical barrier) in 24, and that much higher in 11. Only 10 of the lower ones were converged saddles that lead to the products, and those were at most 0.5 eV lower.", "As a test of the program alone, VASP made r²SCAN+rVV10 single points on the same structures for 1099 steps of smaller fragments without spin. Its barriers differed from our DFT code's by a mean 0.004 eV (0.6% of their mean size), and by at most 0.03."], "outcome": "The top is a saddle that was converged on DFT's forces, with a negative curvature along its mode. DFT relaxations from its two sides gave the structures before and after it. Those could stop at 0.05 eV/Å, so either may be a shelf and no true minimum.", "top_above_the_reactants_eV": {"rev-vdW-DF2": 0.87, "r²SCAN+rVV10": 0.96, "optB88-vdW": 0.89, "RPBE": 0.96, "range": "0.09 eV, 10% of their mean size (0.09 eV without RPBE)"}, "reaction_energy_eV": {"rev-vdW-DF2": 0.3, "r²SCAN+rVV10": 0.33, "optB88-vdW": 0.31, "RPBE": 0.28, "range": "0.05 eV, 16% of their mean size (0.03 eV without RPBE)", "signs": "agree"}, "rates": {"about": "By transition-state theory, at kT/h over the highest in free energy of the top and the two sides, with no tunnelling, diffusion or count of equivalent paths. Where two fragments meet, a constant is per site, and is to be multiplied by both coverages. The adsorbate's atoms vibrate harmonically on a rigid slab, with imaginary modes and those under 50 cm⁻¹ raised to that, which understates the entropy of what is loosely bound.", "°C": [200, 300, 400], "forward": {"rev-vdW-DF2_zero_point_change_to_the_top_eV": -0.06, "rev-vdW-DF2_prefactor_over_the_top_at_300_°C_per_s": "1.1e+13", "log10_rate_constant_per_s": {"rev-vdW-DF2": [4.3, 5.9, 7.0], "r²SCAN+rVV10": [3.4, 5.1, 6.3], "optB88-vdW": [4.1, 5.7, 6.9], "RPBE": [3.4, 5.1, 6.3], "range": [0.9, 0.8, 0.7], "range_without_RPBE": [0.9, 0.8, 0.7]}}, "backward": {"rev-vdW-DF2_zero_point_change_to_the_top_eV": -0.03, "rev-vdW-DF2_prefactor_over_the_top_at_300_°C_per_s": "3.4e+12", "log10_rate_constant_per_s": {"rev-vdW-DF2": [6.8, 7.8, 8.5], "r²SCAN+rVV10": [6.1, 7.3, 8.1], "optB88-vdW": [6.6, 7.7, 8.4], "RPBE": [5.6, 6.8, 7.7], "range": [1.2, 1.0, 0.8], "range_without_RPBE": [0.7, 0.5, 0.4]}}}, "in_rev-vdW-DF2": {"apart": {"SiCl2N(CH3)2*": "N to 1 Si; Si to 1 Si and 1 Ta", "N(CH3)2*": "N to 1 Si and 1 Ta", "SiCl2*": "Si to 1 Si and 1 Ta"}, "along_the_path": {"before": {"eV_against_the_top_on_the_structures_mesh": -0.44, "parting_N5–Si10_Å": 1.92, "bonded": "N to 1 Si; Si to 1 Si and 1 Ta; Cl to 1 Ta"}, "top": {"eV_against_the_top_on_the_structures_mesh": 0.0, "parting_N5–Si10_Å": 2.78, "bonded": "N to 1 Si; Si to 1 Si and 1 Ta; Cl to 1 Ta"}, "after": {"eV_against_the_top_on_the_structures_mesh": -0.06, "parting_N5–Si10_Å": 3.4, "bonded": "N to 1 Si; Si to 1 Si and 1 Ta; Cl to 1 Ta"}}, "at_the_top": {"bonds_to_the_slab_Å": {"N5–Si(s)": [1.8], "Si10–Ta(s)": [2.49], "Si10–Si(s)": [2.58], "Cl11–Ta(s)": [2.83]}, "own_bonds_Å": {"C1–N5": 1.46, "N5–C6": 1.46, "Si10–Cl11": 2.18, "Si10–Cl12": 2.08}, "bader_charge_e": -0.97, "bader_charges_e": {"C1": 0.32, "N5": -1.38, "C6": 0.31, "Si10": 1.16, "Cl11": -0.71, "Cl12": -0.73}, "work_function_eV": {"clean": 4.94, "with_it": 4.6}, "d_band_centre_of_the_bonded_atoms_when_clean_eV": 0.62, "largest_move_of_a_slab_atom_Å": 0.16, "wavenumbers_cm-1": "126i 62 68 86 100 109 133 146 171 204 229 271 281 312 335 393 509 527 915 1027 1068 1115 1126 1217 1382 1406 1412 1427 1431 1450 2863 2884 2949 2955 2998 2999", "structure_Å": "C1 0.00 0.00 2.30; H2 0.39 0.06 3.33; H3 -1.11 -0.02 2.34; H4 0.34 -0.94 1.84; N5 0.49 1.15 1.53; C6 0.04 2.40 2.15; H7 0.36 2.43 3.20; H8 -1.06 2.49 2.11; H9 0.47 3.26 1.62; Si10 3.20 1.71 1.25; Cl11 3.75 -0.26 2.00; Cl12 3.24 2.80 3.02; Si(s) 0.67 1.10 -0.26; Ta(s) 3.04 2.16 -1.19; Si(s) 5.45 1.68 0.00; Ta(s) 4.39 -0.75 -0.70"}}, "run_times": ["a search for a fragment's poses with the learned potential PET-MAD (99 atoms): 784 s on 16 vCPUs (Intel Xeon).", "a search for a step's saddles with the learned potential PET-MAD, 2 runs (99 atoms): 566 to 1,810 s each on 16 vCPUs (AMD EPYC, Intel Xeon).", "rev-vdW-DF2 search for a saddle and its ends in our DFT code, with the learned potential PET-MAD choosing the steps, 3 runs (99 atoms): 866 to 4,365 s each on 16 vCPUs (AMD EPYC).", "rev-vdW-DF2 relaxation of a slab in our DFT code (87 atoms): 36 s on 16 vCPUs (AMD EPYC).", "rev-vdW-DF2 single point on a slab in our DFT code, with a search for lower electronic states, 3 runs (87 to 99 atoms): 24 to 328 s each on 16 vCPUs (AMD EPYC).", "r²SCAN+rVV10 single point on a slab in our DFT code, with a search for lower electronic states, 2 runs (87 to 99 atoms): 135 to 343 s each on 16 vCPUs (AMD EPYC).", "optB88-vdW single point on a slab in our DFT code, with a search for lower electronic states, 2 runs (87 to 99 atoms): 43 to 88 s each on 16 vCPUs (AMD EPYC).", "RPBE single point on a slab in our DFT code, with a search for lower electronic states, 2 runs (87 to 99 atoms): 48 to 132 s each on 16 vCPUs (AMD EPYC).", "searches for saddles and their ends with a learned potential, and not DFT (99 atoms): 10 s on one shared H100.", "rev-vdW-DF2 force constants of an adsorbate by finite differences in our DFT code, 2 runs (99 atoms): 707 to 2,027 s each on 16 vCPUs (AMD EPYC, Intel Xeon)."]}